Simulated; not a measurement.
{"formula": "TiFeAs", "space_group": "P4/nmm", "property": "magnetic ordering temperature, exchange couplings and magnons", "method": {"name": "r²SCAN linear response, with a classical Monte Carlo", "program": "The DFT code and UppASD 6.0.2"}, "notes": ["These values belong to the calculated collinear order, which may well not be the real one, and another order would have others.", "The spins are turned slightly, with all the electrons free to relax, and the energy is mapped on E = −Σ J e·e over pairs of unit vectors, so a positive J favours parallel spins.", "The Curie–Weiss temperature is much rougher than an ordering temperature, and can have the wrong sign where couplings compete.", "A coupling's neighbours are the number of such pairs that an atom of its first site has, on average.", "The remaining notes are on the crystal's structure and ground state.", "r²SCAN puts the magnetic metals Cr, Fe and Co too low in energy beside many of their compounds, so one that has been made can seem unstable, most of all where that element is among its competing phases.", "In square sheets of Fe in tetrahedra, r²SCAN gives moments that are too large, and often a gap. Real crystals with such sheets are mostly metals, with smaller moments or, as in FeSe and LiFeAs, no magnetic order.", "r²SCAN can give a metal moments that are too large, or that the real one lacks, and can choose the wrong order."], "caution": "Some of these results are doubtful; see the notes after them.", "values": {"neel_temperature_K": 1360, "mean_field_temperature_K": 2130, "curie_weiss_temperature_K": 1870, "model_keeps_the_order": true, "magnon_bandwidth_meV": 960, "fastest_magnon_speed_km_per_s": 38, "mean_spins_with_what_they_induce_μB": {"Fe": 2.08}, "chief_couplings": [{"pair": "Fe–Fe", "distance_Å": 2.55, "neighbours": 4, "spins": "parallel", "J_meV": 122.8}, {"pair": "Fe–Fe", "distance_Å": 3.6, "neighbours": 4, "spins": "parallel", "J_meV": 3.9}, {"pair": "Fe–Fe", "distance_Å": 5.1, "neighbours": 4, "spins": "parallel", "J_meV": 3.8}, {"pair": "Fe–Fe", "distance_Å": 6.62, "neighbours": 2, "spins": "opposed", "J_meV": -8.1}, {"pair": "Fe–Fe", "distance_Å": 7.09, "neighbours": 8, "spins": "opposed", "J_meV": -3.5}]}, "structure": {"origin_choice": 2, "cell": {"a": 3.603, "c": 6.619}, "sites": [["Ti", "2c", 0.25, 0.25, 0.348], ["Fe", "2a", 0.75, 0.25, 0], ["As", "2c", 0.25, 0.25, 0.7379]], "relaxed_in": "r²SCAN", "starting_structure": "a calculated one from the Alexandria database"}, "ground_state": {"method": "r²SCAN", "program": "dft", "energy_above_hull_meV_per_atom": 26, "magnetic_order": "antiferromagnetic"}, "notes_on_the_results": {"notes": ["In this calculation it is a metal. The moment on Ti (0.50 μB) counts as induced, and not as a spin. Induced moments are by Hirshfeld's partitioning.", "All of one atom's couplings add up to: Fe +550 meV. In such a sum each counts as positive where it favours this order. The model fades them out between 12 and 24 Å, and each sum is of the faded ones, though the chief couplings are given whole. In the model, parallel spins lie 34 meV per spin above this order, with the structure held.", "In the model this order is stable against every small turn, so no spiral, canting or other order lies lower.", "The magnons are from linear spin-wave theory without anisotropy. The higher magnons would be broadened by the electrons' spin flips.", "The response is on a k-mesh of 648 points, with a smearing of 0.1 eV.", "A metal's distant couplings converge slowly. In our test on 142 metals of up to 16 atoms, by the force theorem, a k-mesh 1.5 times as fine, with the couplings faded out by 36 Å, changed the mean-field temperature by a median 1%. It changed those stiffnesses and magnon speeds that we would give as values by a median 3%, and one in ten by over 14%, and it reversed the order's stability against small turns in 9 of the metals."]}, "run_times": {"this_property": ["r²SCAN single point (12 atoms, 98 k-points, spin-polarised, light settings): 12 s on 4 vCPUs (Intel Xeon).", "r²SCAN single point with exchange couplings (12 atoms, 648 k-points, spin-polarised): 20 min on 8 vCPUs (Intel Xeon).", "UppASD, classical Heisenberg Monte Carlo temperature scan with the model's ground state and spin waves (4 spins and 2,692 couplings per cell, supercells of some thousands of spins): 8.4 min on 4 vCPUs (Intel Xeon).", "Together these used 3.2 vCPU-hours."]}}